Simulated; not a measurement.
{"formula": "Ba4AsNI2", "space_group": "P2/m", "property": "band gap", "method": {"name": "HSE06, without phonons or spin–orbit coupling, but for the values that name the coupling", "program": "dft", "known_error": "In our tests on 150 semiconductors to which it gave 1 to 4 eV, HSE06 missed the measured gap by 0.3 eV on average, and was up to about 1 eV too narrow in ionic ones."}, "notes": ["The change that spin–orbit coupling makes to the gap is from HSE06 made self-consistent with it."], "structure": {"cell": {"a": 7.769, "b": 4.516, "c": 8.718, "beta": 107.93}, "sites": [["Ba", "2m", 0.2899, 0, 0.813], ["Ba", "2n", 0.2679, 0.5, 0.1885], ["As", "1a", 0, 0, 0], ["N", "1e", 0.5, 0.5, 0], ["I", "1f", 0, 0.5, 0.5], ["I", "1g", 0.5, 0, 0.5]], "relaxed_in": "r²SCAN+rVV10", "starting_structure": "a calculated one from the Alexandria database"}, "values": {"band_gap_eV": 1.61, "gap_type": "direct", "valence_top_at": "Γ", "conduction_bottom_at": "Γ", "least_direct_gap_eV": 1.61, "band_gap_with_spin_orbit_eV": 1.58, "least_direct_gap_with_spin_orbit_eV": 1.58}, "ground_state": {"method": "r²SCAN+rVV10", "program": "dft", "energy_above_hull_meV_per_atom": 60, "band_gap_eV": 1.16, "band_gap_with_spin_orbit_eV": 1.14, "magnetic_order": "none"}, "run_times": {"this_property": ["HSE06 single point with band energies (8 atoms, 48 k-points, bands at 6 k-points): 36 s on 16 vCPUs (Intel Xeon).", "HSE06 single point (8 atoms, 12 k-points): 8 s on 16 vCPUs (Intel Xeon).", "HSE06+SOC single point (8 atoms, 12 k-points): 59 s on 16 vCPUs (Intel Xeon).", "Together these used 27 vCPU-minutes."]}}